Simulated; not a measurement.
{"formula": "Ba3V2O8", "space_group": "R-3m", "property": "a first look at the phonon spectrum and its stability", "method": {"name": "harmonic phonons in a learned potential, starting from the crystal as relaxed in r²SCAN", "program": "the learned potential PET-MAD", "settings": {"potential": "PET-MAD"}, "run_in": "PET-MAD", "by_quantity": ["standard entropy: PET-MAD, harmonic, on a structure that the potential relaxed and DFT didn't, at 298 K", "heat capacity: PET-MAD, harmonic, at constant volume, on a structure that the potential relaxed and DFT didn't, at 298 K", "highest phonon at Γ without LO–TO splitting: PET-MAD, harmonic, on a structure that the potential relaxed and DFT didn't"], "in_general": "The potential, and not DFT, relaxes the crystal. Force constants come from moving each atom in a supercell. A potential has no electric fields or spins, so the LO–TO splitting is missing. In PET-MAD, 14 of 217 non-magnetic crystals known at room temperature have imaginary modes, and nine in ten of the stable ones' entropies lie within 8% of measured ones (CRC Handbook; Robie and Hemingway, 1995). The potential gives the forces, and no DFT is run. Our own scripts relax the crystal, and find the force constants and frequencies at the calculated wavevectors. phonopy interpolates, and the scripts sum over its modes."}, "notes": ["Harmonic phonons in the learned potential PET-MAD, which learned r²SCAN, from moving each atom in a supercell at least 11 Å across. The potential itself relaxed the crystal, to 15.85 Å³ per atom, and every value here is for that structure, which DFT didn't relax. The potential has no electric fields, so a polar insulator's LO–TO splitting is missing, and the top of its spectrum may be too low.", "Dispersion: every mode's frequency in cm⁻¹ along three lines from Γ, in the reciprocal axes of the conventional cell, up to the wave that doubles the primitive cell. A point with * is interpolated."], "structure": {"cell": {"a": 5.79, "c": 21.344}, "sites": [["Ba", "3a", 0, 0, 0], ["Ba", "6c", 0, 0, 0.2051], ["V", "6c", 0, 0, 0.4072], ["O", "6c", 0, 0, 0.3276], ["O", "18h", 0.161, 0.839, 0.5657]], "relaxed_in": "r²SCAN", "starting_structure": "a measured one from the Crystallography Open Database"}, "values": {"has_no_imaginary_phonon_by_a_learned_potential": true, "lowest_optical_phonon_at_Γ_(negative_if_imaginary)_by_a_learned_potential_in_cm⁻¹": 36, "highest_phonon_at_Γ_without_the_LO_shift_by_a_learned_potential_in_cm⁻¹": 848, "lowest_phonon_among_the_waves_that_double_the_cell_(negative_if_imaginary)_by_a_learned_potential_in_cm⁻¹": 25, "most_imaginary_phonon_(negative_or_0_if_there_is_none)_by_a_learned_potential_in_cm⁻¹": 0, "top_of_the_phonon_spectrum_by_a_learned_potential_in_cm⁻¹": 918, "mean_phonon_frequency_by_a_learned_potential_in_cm⁻¹": 321, "ratio_of_the_lowest_phonon_gap's_upper_edge_to_its_lower_(1_if_there_is_no_gap)_by_a_learned_potential": 1.42, "zero-point_energy_by_a_learned_potential_in_meV_per_atom": 59.8, "vibrational_entropy_at_298_K_by_a_learned_potential_in_J/(K·mol_of_atoms)": 26.5, "harmonic_heat_capacity_at_298_K_by_a_learned_potential_in_J/(K·mol_of_atoms)": 19.7}, "notes_on_the_results": {"notes": ["Stability: no mode is imaginary at the wavevectors that were calculated, and the interpolation finds none between them, though it can miss a weak instability to a uniform strain.", "At Γ the optical modes are at 36 (×2), 93, 103 (×2), 103 (×2), 108, 112, 125 (×2), 136, 163 (×2), 163 (×2), 164, 175, 316 (×2), 332 (×2), 345 (×2), 366, 367 (×2), 415, 774 (×2), 779 (×2), 801, 820, 837 and 848 cm⁻¹. The whole spectrum's top is 918 cm⁻¹.", "On the zone's boundary, where a wave doubles the cell, the lowest mode at each point is 25 cm⁻¹ at q = (0, 0, 3/2), 35 cm⁻¹ at q = (1/2, 0, 1/2) and 35 cm⁻¹ at q = (0, 1/2, 1). The softest has 71% of its kinetic energy on Ba and 29% on O, and moves the atoms mostly perpendicular to c. O moves furthest. Here q is in the reciprocal axes of the conventional cell.", "Branches, with each element's share of their kinetic energy: 21 from 0 to 213 cm⁻¹ (45% O, 43% Ba, 13% V); 10 from 302 to 415 cm⁻¹ (87% O, 13% V); 8 from 769 to 918 cm⁻¹ (74% O, 26% V). The widest gap between them spans 354 cm⁻¹. The lowest gap runs from 213 to 302 cm⁻¹, and the frequency of its upper edge is 1.42 times that of its lower edge.", "The mean frequency is 321 cm⁻¹. By element it is 94 for Ba, 413 for V and 384 for O. At 298 K the root-mean-square displacement along one axis, averaged over all directions, is 0.107 Å for Ba, 0.079 Å for V and 0.130 Å for O.", "The zero-point energy is 59.8 meV per atom, and the vibrational free energy, with it, is 18 meV per atom at 298 K, −91 at 600 K and −290 at 1000 K. At 298 K the entropy is 26.5 and the heat capacity at constant volume 19.7 J/(K·mol of atoms), which is 79% of 3R. These leave out anharmonicity, thermal expansion and any part of the electrons or spins.", "Along (ζ, 0, 0), ζ = 0: 0 (×3), 36 (×2), 93, 103 (×2), 103 (×2), 108, 112, 125 (×2), 136, 163 (×2), 163 (×2), 164, 175, 316 (×2), 332 (×2), 345 (×2), 366, 367 (×2), 415, 774 (×2), 779 (×2), 801, 820, 837, 848; ζ = 3/4*: 31, 55, 59, 60, 70, 90, 98, 103, 104, 109, 119, 135, 136, 139, 140, 157, 164, 169, 173, 183, 199, 311, 317, 332, 339, 344, 354, 360, 370, 386, 399, 770, 780, 784, 798, 816, 832, 845, 886; ζ = 3/2: 35, 59, 63, 71, 76, 87, 89, 101, 115, 125, 132, 133, 134, 143, 154, 162, 171, 175, 180, 190, 212, 306, 323, 331, 338, 339, 352, 359, 362, 376, 396, 772, 776, 789, 808, 830, 832, 846, 864.", "Along (ζ, ζ, 0), ζ = 0: as above; ζ = 1/3*: 46, 48, 67, 79, 80, 88, 96, 106, 119, 120, 128, 131, 139, 147, 158, 169, 173, 174, 181, 192, 195, 306, 322, 332, 339, 340, 352, 355, 367, 378, 394, 770, 773, 802, 806, 826, 838, 843, 860; ζ = 1/2: 35, 59, 63, 71, 76, 87, 89, 101, 115, 125, 132, 133, 134, 143, 154, 162, 171, 175, 180, 190, 212, 306, 323, 331, 338, 339, 352, 359, 362, 376, 396, 772, 776, 789, 808, 830, 832, 846, 864.", "Along (0, 0, ζ), ζ = 0: as above; ζ = 3/4*: 29 (×2), 34 (×2), 67, 87 (×2), 92, 106 (×2), 108, 113, 127 (×2), 136, 160 (×2), 164 (×2), 179, 196, 316 (×2), 336 (×2), 345 (×2), 366 (×2), 382, 411, 772 (×2), 781 (×2), 819, 825, 834, 886; ζ = 3/2: 25 (×2), 56 (×2), 67 (×2), 92, 101, 106 (×2), 113, 115, 128, 129 (×2), 157 (×2), 164 (×2), 187, 213, 317 (×2), 338 (×2), 346 (×2), 365 (×2), 397, 410, 771 (×2), 782 (×2), 821, 835, 846, 918."]}, "run_times": {"this_calculation": ["The learned potential PET-MAD, relaxation, and finite-displacement phonons in a supercell (104 atoms, 78 displacements): 44 s on 4 vCPUs (AMD EPYC).", "phonopy, phonon spectrum and thermal properties from given force constants (13 atoms): 2 s on 4 vCPUs (AMD EPYC).", "phonopy, phonon dispersion from given force constants (13 atoms): 2 s on 4 vCPUs (AMD EPYC).", "Together these used 3.2 vCPU-minutes."]}}